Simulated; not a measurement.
{"formula": "Au2SbSe", "space_group": "Cm", "property": "Mössbauer parameters", "of": {"nucleus": "121Sb"}, "method": {"name": "r²SCAN", "program": "dft", "known_error": "In our tests its isomer shifts missed 16 measured ones by 0.5 mm/s on average, and its quadrupole couplings missed 83 measured ones of various elements, three of them Sb's, by 10% in the median."}, "notes": ["The parameters are for atoms at rest. Velocities are for the γ ray of 37.13 keV. The coupling is eQVzz, for the ground level's tabulated quadrupole moment Q of −543 mb (Stone, IAEA, INDC(NDS)-0833, 2021).", "The isomer shift is against InSb, from the density at the nucleus by a straight line that is fitted to the measured shifts of 16 sites. In our tests that line put InSb itself at +0.47 mm/s, and not at zero. How well it ranks similar crystals hasn't been tested.", "Spin–orbit coupling is left out, which can move the gradients at and beside Au and Sb. In our tests it moved some heavy elements' by next to nothing, and Bi's in Bi₂Se₃ by over half."], "structure": {"cell": {"a": 7.913, "b": 4.163, "c": 6.551, "beta": 116.07}, "sites": [["Au", "2a", 0, 0, 0], ["Au", "2a", 0.2857, 0, 0.7647], ["Sb", "2a", 0.5752, 0, 0.5538], ["Se", "2a", 0.6786, 0, 0.221]], "relaxed_in": "r²SCAN", "starting_structure": "a calculated one from the Alexandria database"}, "values": {"sites": {"Sb": {"isomer_shift_mm_per_s": -3.05, "quadrupole_coupling_mm_per_s": -10.52, "Vzz_1e21_V_per_m2": 24.0, "asymmetry": 0.3, "Vzz_axis": "along c"}}}, "ground_state": {"method": "r²SCAN", "program": "dft", "energy_above_hull_meV_per_atom": 94, "magnetic_order": "none"}, "notes_on_the_results": {"notes": ["By Löwdin's projections, Sb's valence shell holds 1.85 s and 3.12 p electrons, of which the p orbital along the axis of Vzz holds 0.83 electrons, and the two across it 1.14 each on average. These counts move charge from anions to cations, so they compare only between sites with like neighbours, and to about 0.03 electron. In our tests such counts followed large changes of a gradient, but not always those of about 10%. In a few test crystals an s electron was worth about −19 mm/s of shift, and a p electron +1."]}, "run_times": {"this_property": ["r²SCAN single point with electric field gradients, 2 runs (4 atoms): 34 s (4,080 k-points) and 84 s (10,800 k-points) on 16 vCPUs (AMD EPYC).", "r²SCAN single point (4 atoms, 2,304 k-points): 30 s on 16 vCPUs (AMD EPYC).", "Together these used 39 vCPU-minutes."]}}